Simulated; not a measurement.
{"pair": "Ni–Nb", "atomic_numbers": [28, 41], "series": ["Short-range repulsion between Ni and another atom", "Short-range repulsion between Nb and another atom"], "about": "The energy of two neutral atoms as they're pushed together, over that of the separate atoms in the same method. It sets how an ion scatters and slows in plasma etching, sputtering and implantation. Each value is that of the lowest electronic state found with the nuclei at rest. A real collision can be too fast to stay in that state, and can eject electrons, and in a solid the neighbours change the last few eV.", "method": "All-electron calculations in PySCF, spin-unrestricted, with scalar relativity (spin-free X2C), Gaussian nuclei, density fitting and no spin–orbit coupling. The basis is Dyall's uncontracted all-electron triple-zeta one, to which we added even-tempered diffuse functions, and d and f functions in its gaps. It has no counterpoise correction. Of the functionals, r²SCAN is the main one, and only ωB97M-V has a term for dispersion.", "search": "At each distance r²SCAN searched the spins and the numbers of filled σ, π, δ and φ orbitals, in the like double-zeta basis, with real orbitals and the symmetry C2v. It moved one electron at a time, tried the neighbouring distances' configurations and orbitals, and tried opposite spins on the two atoms. The other methods ranked up to twelve of its configurations within 2 eV of its lowest, in that basis. Its own lowest few and each of theirs were then run in the triple-zeta basis, where each method gives its lowest. They all start from r²SCAN's orbitals, so they can miss a state that it puts higher or lacks, as where Hartree–Fock would part the two spins further, or slide into another of the same symmetry. No solution's stability was tested, so one may be a saddle point, and too high. For each free atom, up to eight within 2 eV were run in every method. A d-block atom was also run from every high-spin filling of its s and d orbitals, and of their hybrids. Under about 100 eV, Hartree–Fock then made a like search of its own for the pair, and gives the lower of its two results. MP2 and CCSD(T) weren't run on that search's states.", "correlated_methods": "CCSD(T) is unrestricted MP2 in the triple-zeta basis, plus the difference between CCSD(T) and MP2 in the double-zeta one, without its highest empty orbitals. For the pair it's the lowest over the configurations that are lowest in r²SCAN, ωB97M-V or MP2. A run with an amplitude over 0.6 has broken down, and isn't counted, for the pair or for an atom. CCSD(T) also needs the same Hartree–Fock determinant in both bases. So under 100 eV it isn't given where a jump in the difference between their MP2 correlation energies suggests otherwise, as at about 0.2% of points. MP2 and CCSD(T) correlate the outer 31 of the 69 electrons, and are given only at distances where a gap still lies between those and the rest. In MP2 tests of four heavy pairs that freeze shallow shells, that raised the repulsion by up to 4% at 20 to 110 eV, and by up to 16% at a few eV.", "formulas": "ZBL, Kr–C and Molière aren't calculations of this pair. They're the general screened Coulomb formulas that simulators of sputtering and implantation use, with the last two on Firsov's screening length, as in SDTrimSP's manual (Mutzke et al., report IPP 2019-02).", "numerical_checks": "A sample of 89 pairs was searched again, about twice as widely. Atoms with open d shells are the hardest to search, and there is one such atom in 39 of those pairs, and two in 14. Of the sample's 1845 distances, the second search was over 0.05 eV lower at 5 (at worst by 0.08 eV, for Mg–La at 2.2 Å, or 4% of its energy of 2.11 eV), and the first at 4 (at worst by 0.12 eV, for Br–Zr at 2 Å, or 7.1% of its energy of -1.67 eV). At 24 test geometries of 12 pairs, a much finer grid, exact integrals on the same density, and dropping fewer nearly dependent functions each moved r²SCAN's repulsion by at most 0.004 eV, and at most 0.7%.", "lab_check": "This sort of pair hasn't been checked against measurements, which we have only for pairs of noble gases. Pairs of noble gases missed our check against 26 curves of 14 pairs, which were fitted to the scattering of fast beams between 1954 and 1974, and mostly come from one review (Leonas, Sov. Phys. Usp. 15, 266 (1973)). At the middles of those curves, from 0.4 to 78 eV, r²SCAN's closest approach is off by a mean 5.4% (the mark was 5%, the signed mean is +3.7% and the worst 13%), CCSD(T)'s by 5.4% and the ZBL formula's by 9.7%. In its changes between pairs, of a mean 0.61 Å, r²SCAN is off by 21% (the mark was a third), with the right sign in 219 of the 222 over 0.1 Å.", "doubts": ["Some of these results are doubtful; see the notes after them."], "free_atoms_in_r²SCAN": {"Ni": {"spin": 2, "highest_filled_level_eV": -5.01}, "Nb": {"spin": 5, "highest_filled_level_eV": -3.62}}, "energies_eV": [{"distance_Å": 0.25, "r²SCAN": 11598.7, "LDA": 11573.7, "PBE0": 11591.6, "ωB97M-V": 11597.1, "Hartree–Fock": 11605.5, "ZBL": 11699.2, "Kr–C": 11433.8, "Molière": 11486.8}, {"distance_Å": 0.3, "r²SCAN": 7464.1, "LDA": 7445.3, "PBE0": 7459.1, "ωB97M-V": 7463.2, "Hartree–Fock": 7469.6, "MP2": 7469.2, "CCSD(T)": 7468.3, "ZBL": 7561.3, "Kr–C": 7432.5, "Molière": 7746.4}, {"distance_Å": 0.35, "r²SCAN": 4993.5, "LDA": 4978.5, "PBE0": 4990.2, "ωB97M-V": 4993.1, "Hartree–Fock": 4999.4, "MP2": 4997.3, "CCSD(T)": 4996.7, "ZBL": 5102.8, "Kr–C": 5032.5, "Molière": 5466.0}, {"distance_Å": 0.4, "r²SCAN": 3478.7, "LDA": 3465.9, "PBE0": 3476.5, "ωB97M-V": 3478.8, "Hartree–Fock": 3486.9, "MP2": 3481.9, "CCSD(T)": 3482.3, "ZBL": 3561.9, "Kr–C": 3515.4, "Molière": 3981.2}, {"distance_Å": 0.45, "r²SCAN": 2477.2, "LDA": 2466.0, "PBE0": 2474.8, "ωB97M-V": 2477.0, "Hartree–Fock": 2482.6, "MP2": 2480.2, "CCSD(T)": 2479.6, "ZBL": 2554.6, "Kr–C": 2518.1, "Molière": 2966.6}, {"distance_Å": 0.5, "r²SCAN": 1808.6, "LDA": 1799.2, "PBE0": 1806.5, "ωB97M-V": 1808.4, "Hartree–Fock": 1813.0, "MP2": 1811.3, "CCSD(T)": 1810.5, "ZBL": 1873.2, "Kr–C": 1841.6, "Molière": 2248.1}, {"distance_Å": 0.6, "r²SCAN": 1004.4, "LDA": 997.8, "PBE0": 1003.6, "ωB97M-V": 1005.0, "Hartree–Fock": 1009.4, "MP2": 1006.3, "CCSD(T)": 1006.1, "ZBL": 1060.9, "Kr–C": 1035.8, "Molière": 1337.6}, {"distance_Å": 0.7, "r²SCAN": 539.3, "LDA": 534.8, "PBE0": 538.6, "ωB97M-V": 539.6, "Hartree–Fock": 542.2, "MP2": 539.7, "CCSD(T)": 539.4, "ZBL": 633.2, "Kr–C": 613.7, "Molière": 822.2}, {"distance_Å": 0.8, "r²SCAN": 301.1, "LDA": 297.5, "PBE0": 300.7, "ωB97M-V": 301.4, "Hartree–Fock": 304.3, "MP2": 300.9, "CCSD(T)": 301.0, "ZBL": 392.8, "Kr–C": 378.1, "Molière": 516.8}, {"distance_Å": 0.9, "r²SCAN": 175.2, "LDA": 172.2, "PBE0": 175.1, "ωB97M-V": 175.6, "Hartree–Fock": 179.1, "MP2": 174.7, "CCSD(T)": 175.1, "ZBL": 251.2, "Kr–C": 239.9, "Molière": 330.1}, {"distance_Å": 1.0, "r²SCAN": 104.6, "LDA": 101.6, "PBE0": 104.6, "ωB97M-V": 104.9, "Hartree–Fock": 109.4, "MP2": 103.6, "CCSD(T)": 104.6, "ZBL": 164.6, "Kr–C": 155.6, "Molière": 213.6}, {"distance_Å": 1.1, "r²SCAN": 62.53, "LDA": 59.61, "PBE0": 62.61, "ωB97M-V": 62.9, "Hartree–Fock": 68.36, "MP2": 61.1, "CCSD(T)": 62.57, "ZBL": 110.2, "Kr–C": 102.6, "Molière": 139.6}, {"distance_Å": 1.2, "r²SCAN": 36.8, "LDA": 33.95, "PBE0": 37.04, "ωB97M-V": 37.27, "Hartree–Fock": 43.44, "MP2": 34.77, "CCSD(T)": 36.89, "ZBL": 75.18, "Kr–C": 68.58, "Molière": 92.01}, {"distance_Å": 1.3, "r²SCAN": 21.05, "LDA": 18.26, "PBE0": 21.43, "ωB97M-V": 21.62, "Hartree–Fock": 28.29, "MP2": 18.14, "CCSD(T)": 21.06, "ZBL": 52.17, "Kr–C": 46.31, "Molière": 61.06}, {"distance_Å": 1.4, "r²SCAN": 11.49, "LDA": 8.767, "PBE0": 11.99, "ωB97M-V": 12.16, "Hartree–Fock": 19.25, "MP2": 8.178, "CCSD(T)": 11.49, "ZBL": 36.76, "Kr–C": 31.52, "Molière": 40.77}, {"distance_Å": 1.5, "r²SCAN": 5.736, "LDA": 3.083, "PBE0": 6.314, "ωB97M-V": 6.494, "Hartree–Fock": 13.93, "MP2": 2.59, "CCSD(T)": 5.678, "ZBL": 26.28, "Kr–C": 21.6, "Molière": 27.36}, {"distance_Å": 1.6, "r²SCAN": 2.218, "LDA": -0.284, "PBE0": 2.926, "ωB97M-V": 3.126, "Hartree–Fock": 10.44, "CCSD(T)": 2.404, "ZBL": 19.03, "Kr–C": 14.89, "Molière": 18.44}, {"distance_Å": 1.8, "r²SCAN": -1.175, "LDA": -3.5, "PBE0": -0.351, "ωB97M-V": -0.076, "Hartree–Fock": 5.622, "MP2": -3.585, "ZBL": 10.34, "Kr–C": 7.162, "Molière": 8.473}, {"distance_Å": 2.0, "r²SCAN": -2.259, "LDA": -4.4, "PBE0": -1.489, "ωB97M-V": -1.203, "Hartree–Fock": 2.931, "MP2": -5.203, "CCSD(T)": -2.058, "ZBL": 5.841, "Kr–C": 3.493, "Molière": 3.942}], "closest_approach": {"about": "The turning point of a head-on collision with that energy in the centre-of-mass frame, by interpolating each method's energies.", "values": [{"energy_eV": 1, "distance_Å": {"r²SCAN": 1.651, "LDA": 1.555, "PBE0": 1.691, "ωB97M-V": 1.707, "MP2": 1.547, "ZBL": 2.688, "Kr–C": 2.355, "Molière": 2.365}, "formulas'_errors_in_%_of_r²SCAN's_distance": {"ZBL": 62.9, "Kr–C": 42.7, "Molière": 43.3}, "of_the_methods_but_Hartree–Fock": {"spread_in_%_of_r²SCAN's_distance": 9.7, "against_ZBL": "all stop the atoms closer together"}}, {"energy_eV": 3, "distance_Å": {"r²SCAN": 1.573, "LDA": 1.502, "PBE0": 1.597, "ωB97M-V": 1.605, "Hartree–Fock": 1.993, "MP2": 1.49, "CCSD(T)": 1.575, "ZBL": 2.248, "Kr–C": 2.043, "Molière": 2.072}, "formulas'_errors_in_%_of_r²SCAN's_distance": {"ZBL": 43.0, "Kr–C": 29.9, "Molière": 31.8}, "of_the_methods_but_Hartree–Fock": {"spread_in_%_of_r²SCAN's_distance": 7.3, "against_ZBL": "all stop the atoms closer together"}}, {"energy_eV": 10, "distance_Å": {"r²SCAN": 1.422, "LDA": 1.384, "PBE0": 1.43, "ωB97M-V": 1.432, "Hartree–Fock": 1.614, "MP2": 1.377, "CCSD(T)": 1.421, "ZBL": 1.811, "Kr–C": 1.708, "Molière": 1.757}, "formulas'_errors_in_%_of_r²SCAN's_distance": {"ZBL": 27.4, "Kr–C": 20.2, "Molière": 23.6}, "of_the_methods_but_Hartree–Fock": {"spread_in_%_of_r²SCAN's_distance": 3.9, "against_ZBL": "all stop the atoms closer together"}}, {"energy_eV": 30, "distance_Å": {"r²SCAN": 1.237, "LDA": 1.221, "PBE0": 1.239, "ωB97M-V": 1.24, "Hartree–Fock": 1.286, "MP2": 1.224, "CCSD(T)": 1.238, "ZBL": 1.46, "Kr–C": 1.413, "Molière": 1.477}, "formulas'_errors_in_%_of_r²SCAN's_distance": {"ZBL": 18.0, "Kr–C": 14.2, "Molière": 19.4}, "of_the_methods_but_Hartree–Fock": {"spread_in_%_of_r²SCAN's_distance": 1.6, "against_ZBL": "all stop the atoms closer together"}}, {"energy_eV": 100, "distance_Å": {"r²SCAN": 1.009, "LDA": 1.003, "PBE0": 1.009, "ωB97M-V": 1.009, "Hartree–Fock": 1.019, "MP2": 1.007, "CCSD(T)": 1.009, "ZBL": 1.125, "Kr–C": 1.106, "Molière": 1.18}, "formulas'_errors_in_%_of_r²SCAN's_distance": {"ZBL": 11.5, "Kr–C": 9.7, "Molière": 17.0}, "of_the_methods_but_Hartree–Fock": {"spread_in_%_of_r²SCAN's_distance": 0.6, "against_ZBL": "all stop the atoms closer together"}}, {"energy_eV": 300, "distance_Å": {"r²SCAN": 0.801, "LDA": 0.799, "PBE0": 0.8, "ωB97M-V": 0.801, "Hartree–Fock": 0.803, "MP2": 0.801, "CCSD(T)": 0.801, "ZBL": 0.86, "Kr–C": 0.85, "Molière": 0.922}, "formulas'_errors_in_%_of_r²SCAN's_distance": {"ZBL": 7.4, "Kr–C": 6.2, "Molière": 15.1}, "of_the_methods_but_Hartree–Fock": {"spread_in_%_of_r²SCAN's_distance": 0.3, "against_ZBL": "all stop the atoms closer together"}}, {"energy_eV": 1000, "distance_Å": {"r²SCAN": 0.601, "LDA": 0.6, "PBE0": 0.601, "ωB97M-V": 0.601, "Hartree–Fock": 0.602, "MP2": 0.601, "CCSD(T)": 0.601, "ZBL": 0.611, "Kr–C": 0.606, "Molière": 0.659}, "formulas'_errors_in_%_of_r²SCAN's_distance": {"ZBL": 1.7, "Kr–C": 0.9, "Molière": 9.7}, "of_the_methods_but_Hartree–Fock": {"spread_in_%_of_r²SCAN's_distance": 0.2, "against_ZBL": "all stop the atoms closer together"}}, {"energy_eV": 3000, "distance_Å": {"r²SCAN": 0.4214, "LDA": 0.4208, "PBE0": 0.4213, "ωB97M-V": 0.4214, "Hartree–Fock": 0.4217, "MP2": 0.4215, "CCSD(T)": 0.4215, "ZBL": 0.4254, "Kr–C": 0.4233, "Molière": 0.448}, "formulas'_errors_in_%_of_r²SCAN's_distance": {"ZBL": 0.9, "Kr–C": 0.5, "Molière": 6.3}, "of_the_methods_but_Hartree–Fock": {"spread_in_%_of_r²SCAN's_distance": 0.2, "against_ZBL": "all stop the atoms closer together"}}]}, "momentum_transfer_cross_section": {"about": "The classical scattering integral of 1 − cos θ over the impact area, at that energy in the centre-of-mass frame, by our own quadrature. A calculated curve counts only where it's positive, so the pair's attraction is left out. The nuclear stopping is the energy that the moving atom loses to one at rest, integrated over the impact area, and so is that area times half its loss in a head-on collision. It's for the elements' mean masses, and leaves out electronic stopping.", "values": [{"energy_eV": 100, "area_Å²": {"r²SCAN": 3.67, "LDA": 3.62, "PBE0": 3.66, "ωB97M-V": 3.66, "MP2": 3.65, "CCSD(T)": 3.66, "ZBL": 4.66, "Kr–C": 4.48, "Molière": 5.02}, "formulas'_errors_in_%_of_r²SCAN's_area": {"ZBL": 27.0, "Kr–C": 22.1, "Molière": 36.9}, "nuclear_stopping": {"Ni on Nb": {"energy_in_the_laboratory_eV": 163, "eV_Å²": {"r²SCAN": 284.0, "ZBL": 360.0}}, "Nb on Ni": {"energy_in_the_laboratory_eV": 258, "eV_Å²": {"r²SCAN": 449.0, "ZBL": 571.0}}}}, {"energy_eV": 300, "area_Å²": {"r²SCAN": 2.37, "LDA": 2.36, "PBE0": 2.37, "ωB97M-V": 2.37, "MP2": 2.37, "CCSD(T)": 2.37, "ZBL": 2.79, "Kr–C": 2.73, "Molière": 3.17}, "formulas'_errors_in_%_of_r²SCAN's_area": {"ZBL": 17.9, "Kr–C": 15.2, "Molière": 33.9}, "nuclear_stopping": {"Ni on Nb": {"energy_in_the_laboratory_eV": 490, "eV_Å²": {"r²SCAN": 550.0, "ZBL": 648.0}}, "Nb on Ni": {"energy_in_the_laboratory_eV": 775, "eV_Å²": {"r²SCAN": 871.0, "ZBL": 1030.0}}}}, {"energy_eV": 1000, "area_Å²": {"r²SCAN": 1.36, "LDA": 1.36, "PBE0": 1.36, "ωB97M-V": 1.36, "MP2": 1.37, "CCSD(T)": 1.36, "ZBL": 1.47, "Kr–C": 1.44, "Molière": 1.71}, "formulas'_errors_in_%_of_r²SCAN's_area": {"ZBL": 7.6, "Kr–C": 5.8, "Molière": 25.6}, "nuclear_stopping": {"Ni on Nb": {"energy_in_the_laboratory_eV": 1632, "eV_Å²": {"r²SCAN": 1060.0, "ZBL": 1140.0}}, "Nb on Ni": {"energy_in_the_laboratory_eV": 2583, "eV_Å²": {"r²SCAN": 1670.0, "ZBL": 1800.0}}}}, {"energy_eV": 3000, "area_Å²": {"r²SCAN": 0.73, "LDA": 0.727, "PBE0": 0.729, "ωB97M-V": 0.729, "MP2": 0.731, "CCSD(T)": 0.73, "ZBL": 0.744, "Kr–C": 0.736, "Molière": 0.852}, "formulas'_errors_in_%_of_r²SCAN's_area": {"ZBL": 2.0, "Kr–C": 0.9, "Molière": 16.7}, "nuclear_stopping": {"Ni on Nb": {"energy_in_the_laboratory_eV": 4895, "eV_Å²": {"r²SCAN": 1690.0, "ZBL": 1730.0}}, "Nb on Ni": {"energy_in_the_laboratory_eV": 7749, "eV_Å²": {"r²SCAN": 2680.0, "ZBL": 2740.0}}}}]}, "electronic_states": {"about": "In r²SCAN. The screening is the energy as a share of the bare nuclei's repulsion. The spin is the excess of electrons with one spin over those with the other, or 2S. Where S² is well over S(S + 1), the determinant mixes several spin states, and its spin needn't be the true ground state's. Other methods' spins are given where their lowest configuration's differs. A dipole is positive if the second atom's end is. The next configuration's energy is over the lowest's, and is given only where one that was run lies within 1 eV. It has to differ in its numbers of σ, π, δ or φ electrons, or of doubly filled orbitals.", "values": [{"distance_Å": 0.25, "screening": 0.175, "electrons": "28 σ, 28 π, 12 δ, 1 φ", "spin": 1, "S²": 0.75, "highest_filled_level_eV": -4.29, "dipole_D": -1.11, "starts_tried": 14}, {"distance_Å": 0.3, "screening": 0.135, "electrons": "29 σ, 28 π, 12 δ", "spin": 1, "S²": 0.76, "highest_filled_level_eV": -4.52, "dipole_D": 1.59, "starts_tried": 7}, {"distance_Å": 0.35, "screening": 0.106, "electrons": "29 σ, 28 π, 12 δ", "spin": 1, "S²": 0.76, "highest_filled_level_eV": -4.13, "dipole_D": 0.67, "next_configuration_eV": 0.92, "starts_tried": 7}, {"distance_Å": 0.4, "screening": 0.0842, "electrons": "29 σ, 28 π, 12 δ", "spin": 1, "S²": 0.75, "highest_filled_level_eV": -3.38, "dipole_D": -0.55, "starts_tried": 6}, {"distance_Å": 0.45, "screening": 0.0674, "electrons": "28 σ, 29 π, 12 δ", "spin": 1, "S²": 0.76, "highest_filled_level_eV": -2.86, "dipole_D": 2.95, "next_configuration_eV": 0.04, "starts_tried": 19}, {"distance_Å": 0.5, "screening": 0.0547, "electrons": "28 σ, 29 π, 12 δ", "spin": 1, "S²": 0.76, "highest_filled_level_eV": -3.41, "dipole_D": 2.25, "next_configuration_eV": 0.46, "starts_tried": 16}, {"distance_Å": 0.6, "screening": 0.0365, "electrons": "29 σ, 30 π, 10 δ", "spin": 5, "S²": 8.76, "highest_filled_level_eV": -3.7, "dipole_D": 4.27, "spin_in_other_methods": {"LDA": 3, "PBE0": 3, "ωB97M-V": 3, "CCSD(T)": 3}, "next_configuration_eV": 0.18, "starts_tried": 21}, {"distance_Å": 0.7, "screening": 0.0228, "electrons": "30 σ, 30 π, 9 δ", "spin": 3, "S²": 3.77, "highest_filled_level_eV": -4.05, "dipole_D": 3.37, "next_configuration_eV": 0.2, "starts_tried": 24}, {"distance_Å": 0.8, "screening": 0.0146, "electrons": "30 σ, 30 π, 9 δ", "spin": 3, "S²": 3.77, "highest_filled_level_eV": -4.08, "dipole_D": 3.74, "next_configuration_eV": 0.38, "starts_tried": 25}, {"distance_Å": 0.9, "screening": 0.00954, "electrons": "30 σ, 30 π, 9 δ", "spin": 3, "S²": 3.79, "highest_filled_level_eV": -4.17, "dipole_D": 3.78, "next_configuration_eV": 0.24, "starts_tried": 27}, {"distance_Å": 1.0, "screening": 0.00633, "electrons": "30 σ, 30 π, 9 δ", "spin": 3, "S²": 3.84, "highest_filled_level_eV": -4.24, "dipole_D": 3.51, "next_configuration_eV": 0.02, "starts_tried": 23}, {"distance_Å": 1.1, "screening": 0.00416, "electrons": "30 σ, 29 π, 10 δ", "spin": 3, "S²": 3.82, "highest_filled_level_eV": -3.57, "dipole_D": 3.63, "spin_in_other_methods": {"Hartree–Fock": 5}, "next_configuration_eV": 0.19, "starts_tried": 21}, {"distance_Å": 1.2, "screening": 0.00267, "electrons": "30 σ, 29 π, 10 δ", "spin": 3, "S²": 3.82, "highest_filled_level_eV": -3.48, "dipole_D": 3.61, "next_configuration_eV": 0.26, "starts_tried": 50}, {"distance_Å": 1.3, "screening": 0.00166, "electrons": "30 σ, 29 π, 10 δ", "spin": 3, "S²": 3.81, "highest_filled_level_eV": -3.39, "dipole_D": 3.51, "next_configuration_eV": 0.16, "starts_tried": 53}, {"distance_Å": 1.4, "screening": 0.000973, "electrons": "30 σ, 29 π, 10 δ", "spin": 3, "S²": 3.8, "highest_filled_level_eV": -3.3, "dipole_D": 3.36, "next_configuration_eV": 0.08, "starts_tried": 43}, {"distance_Å": 1.5, "screening": 0.00052, "electrons": "30 σ, 29 π, 10 δ", "spin": 3, "S²": 3.81, "highest_filled_level_eV": -3.24, "dipole_D": 3.13, "next_configuration_eV": 0.01, "starts_tried": 41}, {"distance_Å": 1.6, "screening": 0.000215, "electrons": "31 σ, 28 π, 10 δ", "spin": 3, "S²": 3.76, "highest_filled_level_eV": -3.75, "dipole_D": 1.62, "next_configuration_eV": 0.06, "starts_tried": 41}, {"distance_Å": 1.8, "screening": -0.000128, "electrons": "31 σ, 28 π, 10 δ", "spin": 3, "S²": 3.79, "highest_filled_level_eV": -3.75, "dipole_D": 1.69, "next_configuration_eV": 0.16, "starts_tried": 40}, {"distance_Å": 2.0, "screening": -0.000273, "electrons": "31 σ, 28 π, 10 δ", "spin": 3, "S²": 3.93, "highest_filled_level_eV": -3.77, "dipole_D": 1.83, "next_configuration_eV": 0.21, "starts_tried": 44}]}, "convergence_with_the_basis": [{"distance_Å": 0.4, "r²SCAN_eV": {"double_zeta": 3517.8, "triple_zeta": 3478.7, "quadruple_zeta": 3474.3}, "triple_over_quadruple_in_%": 0.1}, {"distance_Å": 0.8, "r²SCAN_eV": {"double_zeta": 304.0, "triple_zeta": 301.1, "quadruple_zeta": 300.4}, "triple_over_quadruple_in_%": 0.2}, {"distance_Å": 1.2, "r²SCAN_eV": {"double_zeta": 37.37, "triple_zeta": 36.8, "quadruple_zeta": 36.51}, "triple_over_quadruple_in_%": 0.8}, {"distance_Å": 1.6, "r²SCAN_eV": {"double_zeta": 2.362, "triple_zeta": 2.218, "quadruple_zeta": 2.196}, "triple_over_quadruple_in_%": 1.0}], "against_VASP": {"about": "How close VASP's PAW files can come. These are other runs than those above: r²SCAN without spin and with Fermi smearing of 0.3 eV, for the pair and its atoms, so that both codes treat spin and occupations alike. The values are free energies. VASP had its PBE-made files, a cubic box of 11 Å and the stated cutoff. Its error is against PySCF with all electrons, and includes those of its frozen cores, its overlapping spheres, its cutoff and its box, and that of PySCF's basis. The box's reached 3.5% in tests with Cs, at 3 eV. VASP's error is given as a percentage only where the all-electron repulsion is over 3 eV. A null is a run that didn't converge or finish, as VASP's may not where its spheres overlap far.", "values": [{"distance_Å": 0.9, "all_electrons_eV": 173.1, "VASP_eV": {"Ni and Nb_pv at 400 eV": 159.1, "Ni_pv and Nb_sv at 400 eV": 171.6, "Ni_sv_GW and Nb_sv_GW at 900 eV": 216.2}, "error_in_%": {"Ni and Nb_pv at 400 eV": -8.1, "Ni_pv and Nb_sv at 400 eV": -0.9, "Ni_sv_GW and Nb_sv_GW at 900 eV": 24.9}}, {"distance_Å": 1.0, "all_electrons_eV": 102.3, "VASP_eV": {"Ni and Nb_pv at 400 eV": 99.83, "Ni_pv and Nb_sv at 400 eV": 98.89, "Ni_sv_GW and Nb_sv_GW at 900 eV": 120.3}, "error_in_%": {"Ni and Nb_pv at 400 eV": -2.4, "Ni_pv and Nb_sv at 400 eV": -3.3, "Ni_sv_GW and Nb_sv_GW at 900 eV": 17.6}}, {"distance_Å": 1.1, "all_electrons_eV": 60.25, "VASP_eV": {"Ni and Nb_pv at 400 eV": 63.12, "Ni_pv and Nb_sv at 400 eV": 54.99, "Ni_sv_GW and Nb_sv_GW at 900 eV": 66.86}, "error_in_%": {"Ni and Nb_pv at 400 eV": 4.8, "Ni_pv and Nb_sv at 400 eV": -8.7, "Ni_sv_GW and Nb_sv_GW at 900 eV": 11.0}}, {"distance_Å": 1.2, "all_electrons_eV": 34.53, "VASP_eV": {"Ni and Nb_pv at 400 eV": 39.84, "Ni_pv and Nb_sv at 400 eV": 31.13, "Ni_sv_GW and Nb_sv_GW at 900 eV": 36.84}, "error_in_%": {"Ni and Nb_pv at 400 eV": 15.4, "Ni_pv and Nb_sv at 400 eV": -9.8, "Ni_sv_GW and Nb_sv_GW at 900 eV": 6.7}}, {"distance_Å": 1.3, "all_electrons_eV": 18.78, "VASP_eV": {"Ni and Nb_pv at 400 eV": 24.45, "Ni_pv and Nb_sv at 400 eV": 17.86, "Ni_sv_GW and Nb_sv_GW at 900 eV": 19.54}, "error_in_%": {"Ni and Nb_pv at 400 eV": 30.2, "Ni_pv and Nb_sv at 400 eV": -4.9, "Ni_sv_GW and Nb_sv_GW at 900 eV": 4.1}}, {"distance_Å": 1.4, "all_electrons_eV": 9.218, "VASP_eV": {"Ni and Nb_pv at 400 eV": 13.83, "Ni_pv and Nb_sv at 400 eV": 9.773, "Ni_sv_GW and Nb_sv_GW at 900 eV": 9.452}, "error_in_%": {"Ni and Nb_pv at 400 eV": 50.0, "Ni_pv and Nb_sv at 400 eV": 6.0, "Ni_sv_GW and Nb_sv_GW at 900 eV": 2.5}}, {"distance_Å": 1.5, "all_electrons_eV": 3.477, "VASP_eV": {"Ni and Nb_pv at 400 eV": 6.656, "Ni_pv and Nb_sv at 400 eV": 4.432, "Ni_sv_GW and Nb_sv_GW at 900 eV": 3.567}, "error_in_%": {"Ni and Nb_pv at 400 eV": 91.4, "Ni_pv and Nb_sv at 400 eV": 27.5, "Ni_sv_GW and Nb_sv_GW at 900 eV": 2.6}}, {"distance_Å": 1.6, "all_electrons_eV": 0.054, "VASP_eV": {"Ni and Nb_pv at 400 eV": 2.073, "Ni_pv and Nb_sv at 400 eV": 0.834, "Ni_sv_GW and Nb_sv_GW at 900 eV": 0.117}}, {"distance_Å": 1.8, "all_electrons_eV": -3.128, "VASP_eV": {"Ni and Nb_pv at 400 eV": -2.427, "Ni_pv and Nb_sv at 400 eV": -2.89, "Ni_sv_GW and Nb_sv_GW at 900 eV": -3.079}}, {"distance_Å": 2.0, "all_electrons_eV": -4.017, "VASP_eV": {"Ni and Nb_pv at 400 eV": -3.772, "Ni_pv and Nb_sv at 400 eV": -3.956, "Ni_sv_GW and Nb_sv_GW at 900 eV": -3.982}}, {"distance_Å": 2.2, "all_electrons_eV": -3.952, "VASP_eV": {"Ni and Nb_pv at 400 eV": -3.842, "Ni_pv and Nb_sv at 400 eV": -3.929, "Ni_sv_GW and Nb_sv_GW at 900 eV": -3.925}}]}, "notes_on_the_results": {"doubts": ["The free Ni atom was run several times, for different pairs, and ended in determinants within 0.001 eV of each other, which differ in how its open shell is filled. Their highest filled levels run from -5.02 to -4.99 eV, so that level is unsure by 0.6%.", "CCSD(T) isn't given at 1.8 Å, where it probably missed its lowest state.", "At 0.8, 0.9, 1, 2 Å a coupled-cluster amplitude is over 0.25, so one determinant describes the pair poorly, and MP2 and CCSD(T) are less sure there.", "At 1.3, 1.4, 1.5, 1.6, 2 Å MP2 is over 1.5 eV and over 10% from CCSD(T), so its second order isn't enough there."]}, "run_times": ["a free atom's levels in PySCF, in r²SCAN and then Hartree–Fock, to choose its frozen core, 2 runs (1 atoms): 13 to 14 s each on 16 vCPUs (AMD EPYC).", "all-electron runs of a free atom in PySCF: a search of its configurations in r²SCAN, and then LDA, PBE0, ωB97M-V, Hartree–Fock, MP2 and CCSD(T), 2 runs (1 atoms): 123 to 170 s each on 16 vCPUs (AMD EPYC).", "all-electron runs of the pair at each distance in PySCF: a search of its configurations in r²SCAN, and then LDA, PBE0, ωB97M-V, Hartree–Fock, MP2 and CCSD(T) (2 atoms): 13,913 s on 32 vCPUs (Intel Xeon).", "a search of the pair's configurations, in all-electron Hartree–Fock in PySCF (2 atoms): 2,236 s on 16 vCPUs (AMD EPYC).", "all-electron runs of a free atom in PySCF, from each high-spin filling of its s and d orbitals: r²SCAN, LDA, PBE0, ωB97M-V, Hartree–Fock, MP2 and CCSD(T), 2 runs (1 atoms): 142 to 182 s each on 16 vCPUs (AMD EPYC).", "all-electron r²SCAN single points without spin in PySCF, of the pair and its atoms (2 atoms): 215 s on 16 vCPUs (AMD EPYC)."]}